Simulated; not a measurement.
{"formula": "BaRhIn2", "space_group": "Cmcm", "property": "optical response and colour of a metal", "method": {"name": "r²SCAN", "program": "dft", "known_error": "In our tests on 21 metals, its reflectance near 633 nm missed the measured one by 4 percentage points in the median, but by 19 to 28 in copper, TiN and AuAl₂, and in an earlier test by 38 in VN."}, "notes": ["The spectrum is that of independent particles, without local fields or spin–orbit coupling. The free electrons' damping isn't calculated, but taken as 0.1 eV. The transitions between bands are smeared by 0.1 eV, and their lifetimes, which would smooth peaks and dips, are left out.", "A reflectance is a flat surface's at normal incidence, and the colour is that of its mirror reflection in daylight. They and ε are means over polarisations. The film is free-standing and has that mean ε, and the sunlight is AM1.5G. The sphere is far smaller than the wavelength, and a value for a range is a mean over photon energy.", "The lowest plasmon is taken as the first energy at which ε₁ rises through zero with an ε₂ under 2, or under 5 if that zero is sharp. The strongest peak of energy loss can lie far higher. Over 8 eV ε₁ often grazes zero, so the plasmon can be many eV wide, and another zero could have counted. Its energy hasn't been tested against measurement."], "structure": {"cell": {"a": 4.532, "b": 11.576, "c": 7.99}, "sites": [["Ba", "4c", 0, 0.0486, 0.25], ["Rh", "4c", 0, 0.7856, 0.25], ["In", "8f", 0, 0.3316, 0.0556]], "relaxed_in": "r²SCAN", "starting_structure": "a calculated one from the Materials Project"}, "values": {"unscreened_plasma_energy_of_free_electrons_eV": 3.86, "least_unscreened_plasma_energy_over_polarisations_eV": 2.98, "polarisation_of_plasmon_and_onset": "along a", "lowest_plasmon_eV": 10.73, "interband_onset_eV": null, "reflectance_percent": {"450 nm": 45, "550 nm": 48, "633 nm": 53, "650 nm": 54}, "permittivity_at_633_nm": {"ε1": -3.0, "ε2": 14}, "interband_ε2": {"0.5 eV": 49, "0.75 eV": 36, "1 eV": 32, "1.25 eV": 27, "1.5 eV": 16, "2 eV": 13, "3 eV": 10, "5 eV": 5.4}, "plasmonic_quality_−ε1/ε2_at_633_nm": 0.22, "colour_CIELAB": {"L*": 75, "a*": 4, "b*": 4, "C*": 6}, "sunlight_absorbed_by_an_opaque_piece_percent": 43, "daylight_through_a_10_nm_film_percent": 36, "width_of_hyperbolic_range_eV": 0.0, "absorption_of_a_small_sphere_in_water_um2_per_um3": {"400 to 700 nm": 22, "700 to 1350 nm": 6.7}, "mean_interband_ε2_from_800_to_2500_nm": 31}, "ground_state": {"method": "r²SCAN", "program": "dft", "energy_above_hull_meV_per_atom": 0, "magnetic_order": "none"}, "notes_on_the_results": {"notes": ["The free electrons' plasma energy is 3.86 eV (4.3 along a, 3.0 along b and 4.1 along c). The plasmon is given for light polarised along a, where the crystal conducts best. That polarisation's ε₁ first rises through zero at 0.81 eV, but with an ε₂ of 32 that is too damped to count as a plasmon. The lowest zero that is sharp, or has little loss, is the plasmon at 10.73 eV.", "For light polarised along a, the ε₂ of the transitions between bands is already over 1 at 0.3 eV, the lowest energy that is looked at, so no onset is given. A clear window, in which it stays under 1 just above the plasmon, is looked for only where the plasmon lies under 5 eV.", "At 633 nm, by axis, ε is −6.3 + 10i along a, −1.2 + 20i along b and −1.5 + 10i along c. Depending on the polarisation, it reflects 59% along a, 55% along b and 46% along c, a contrast of 13 points.", "The absorption of a small sphere of it in water has no strong, clear peak between 0.5 and 5 eV, but rises to 77 μm² per μm³ by 5 eV. The sphere's plasmon needs ε₁ near −3.5 and a small ε₂.", "From 2.22 eV to 3.22 eV, ε₁ is negative for one polarisation and positive for another, and that is the widest of several such stretches. But to count as hyperbolic it has to be larger in size than ε₂ in both, and no such range is 0.05 eV wide. Within that stretch it comes nearest at 2.82 eV, where ε is −1.4 + 9.9i along a, −3.1 + 10i along b and 3.6 + 12i along c."]}, "run_times": {"this_property": ["r²SCAN single point with independent-particle optics (8 atoms, 288 k-points, 78 empty bands): 70 min on 4 vCPUs (Intel Xeon)."]}}